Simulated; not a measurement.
{"formula": "Ag2InBS4", "space_group": "I-4", "property": "surface energy and band edges", "of": {"face": "(1 0 2)", "terminations": ["S, with Ag2InBS2 at 0.31 Å beneath it as cut", "S, with Ag2InBS2 at 0.34 Å beneath it as cut"]}, "method": {"name": "r²SCAN on a slab, with HSE06 for the band edges that are marked so", "program": "dft", "known_error": "In our tests on ten faces, ionisation energies were on average 0.4 eV off in HSE06 and 0.8 in r²SCAN, and up to 1.1 and 1.7 too low (MgO), and seven faces' affinities 0.3 and 0.4 eV off on average, and up to 0.9 and 1.2; the surface energy is untested."}, "notes": ["The band edges are the crystal's own, and leave out the face's states in the gap, which either side may hold.", "The cut breaks 4.7 Ag–S (2.52 to 2.62 Å), 2.3 B–S (1.94 Å) and 2.3 In–S (2.48 Å) bonds per nm², for the two new faces together.", "The slab's two sides differ, so its energy and stress are their means, and any pair of numbers is in the order of the terminations.", "The slab is bare and stoichiometric. A learned potential (PET-OMat) chose its cut and starting positions, from which r²SCAN relaxed it, with its middle held. A reconstruction may have been missed.", "The remaining notes are on the crystal's structure and ground state.", "r²SCAN puts Cu's and Ag's filled d levels too high, so such a compound's gap is typically 0.6 to 1.1 eV too narrow, and can close."], "values": {"mean_surface_energy_J_per_m2": 0.4, "ionisation_energy_eV": [5.88, 5.85], "electron_affinity_eV": [4.42, 4.39], "ionisation_energy_hse06_eV": [6.34, 6.32], "electron_affinity_hse06_eV": [4.19, 4.17], "filled_surface_states_above_valence_top_eV": 0.3, "mean_tensile_surface_stress_averaged_over_directions_N_per_m": 0.1, "outer_atoms_move_out_from_slab_middle_A": [{"S": 0.09}, {"S": 0.38}]}, "structure": {"cell": {"a": 5.657, "c": 10.108}, "sites": [["Ag", "2a", 0, 0, 0], ["Ag", "2c", 0, 0.5, 0.25], ["In", "2b", 0, 0, 0.5], ["B", "2d", 0, 0.5, 0.75], ["S", "8g", 0.1993, 0.2954, 0.6437]], "relaxed_in": "r²SCAN", "starting_structure": "a calculated one, made by putting other elements into a structure from the Materials Project or the Crystallography Open Database and relaxing it with the learned potential PET-OMat", "slab": {"atoms": 72, "thickness_A": 17.0, "surface_cell": {"a": 5.66, "b": 15.17, "gamma": 90.0}}}, "ground_state": {"method": "r²SCAN", "program": "dft", "energy_above_hull_meV_per_atom": 23, "magnetic_order": "none"}, "run_times": {"this_property": ["The learned potential PET-OMat, first guess at the structure, which DFT may not use (8 atoms): 9 s on 4 vCPUs (Intel Xeon).", "The learned potential PET-OMat, screening and relaxations of candidate slabs, 3 runs (at most 128 atoms): from 94 s (1 face) to 6.2 min (13 faces) on 16 vCPUs (AMD EPYC), summing to 9.5 min.", "r²SCAN single point, 13 runs: from 17 s (24 atoms, 16 k-points, cell with vacuum) to 10 min (144 atoms, 20 k-points, cell with vacuum) on 16 vCPUs (AMD EPYC), summing to 20 min.", "r²SCAN single point, 6 runs: from 11 s (8 atoms, 80 k-points) to 25 s (16 atoms, 52 k-points) on 4 vCPUs (AMD EPYC), summing to 98 s.", "r²SCAN relaxation in a fixed cell, 6 runs (cell with vacuum): from 18 s (24 atoms, 9 k-points, 5 steps) to 88 s (72 atoms, 6 k-points, 7 steps) on 16 vCPUs (AMD EPYC), summing to 4.1 min.", "r²SCAN single point with band energies, 3 runs (cell with vacuum): from 55 s (40 atoms, 16 k-points, bands at 20 k-points) to 2.8 min (72 atoms, 8 k-points, bands at 22 k-points) on 16 vCPUs (AMD EPYC), summing to 4.8 min.", "r²SCAN single point with band energies, 2 runs (8 atoms, bands at 1 k-point): 8 s (4×4×4 k-mesh) and 9 s (5×5×5 k-mesh) on 4 vCPUs (AMD EPYC).", "HSE06 single point with band energies (8 atoms, 5×5×5 k-mesh, bands at 2 k-points): 23 s on 16 vCPUs (AMD EPYC).", "HSE06 single point, 3 runs (cell with vacuum): from 2.6 min (24 atoms, 4 k-points) to 6.2 min (48 atoms, 3 k-points) on 16 vCPUs (AMD EPYC), summing to 13 min.", "Together these used 14 vCPU-hours.", "These runs were for 4 cuts of its faces together."]}}